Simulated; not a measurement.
{"formula": "MgPdGa", "space_group": "P-62m", "property": "relaxed structure and formation energy", "method": {"name": "r²SCAN", "program": "dft", "known_error": "On alloys and other crystals with few anions or none in our tests, it missed measured formation enthalpies by 0.05 eV per atom and volumes by 1.5% on average. Its competing phases and elements may have used any of our builds. Put on one zero, their energies agreed within 0.13 meV per atom in nine of ten, but about one magnetic run in fifty ended in another state."}, "notes": ["A learned potential took the relaxation's first steps, and DFT finished it. No distortion of lower symmetry was looked for, except any that an order of spins or orbitals brings, so the crystal may be unstable against one.", "The hull is built from a list of measured and predicted phases of these elements, in the same method. Most of those were relaxed by a learned potential and then loosely by DFT, which in a few left the potential's cell as it was.", "In our tests the cohesive energies of 22 transition metals missed by 0.4 eV per atom on average, and a compound carries its elements' errors in proportion.", "The states at the Fermi level are averaged over about 0.1 eV.", "A label such as Pd1 counts that element's sites, in the structure's order.", "The formation energy is relative to hcp Mg, fcc Pd (ferromagnetic in r²SCAN, unlike the real metal; the moments lower that metal by about 10 meV per Pd atom) and α-Ga."], "values": {"formation_energy_eV_per_atom": -0.574, "energy_above_hull_meV_per_atom": 20, "cohesive_energy_eV_per_atom": 3.46, "band_gap_eV": 0.0, "states_at_fermi_level_per_eV_per_atom": 0.34, "unenhanced_sommerfeld_coefficient_mJ_per_K2_per_mol_of_atoms": 0.8, "density_g_per_cm3": 6.82, "volume_Å3_per_atom": 16.27, "magnetic_order": "none", "dimensions_of_bonding": 3, "is_polar": false, "nearest_neighbours_Å": {"Pd–Ga": 2.63, "Mg–Pd": 2.77}, "neighbours": {"Mg": "5 Pd (4 at 2.77 and 1 at 2.80 Å), 6 Ga (2 at 2.89 and 4 at 2.98 Å) and 2 Mg at 3.15 Å", "Pd1": "6 Ga at 2.63 Å and 3 Mg at 2.80 Å", "Pd2": "3 Ga at 2.63 Å, 6 Mg at 2.77 Å and 2 Pd at 3.15 Å", "Ga": "4 Pd at 2.63 Å, 6 Mg (2 at 2.89 and 4 at 2.98 Å) and 2 Ga at 3.15 Å [anticuboctahedron]"}, "lowest_mixture_of_other_formulas": [{"formula": "Mg2Pd2Ga3", "space_group": "C2/m", "share_of_atoms": 0.583, "formation_energy_eV_per_atom": -0.54, "structure_is_from": "Alexandria"}, {"formula": "Mg3Pd2Ga", "space_group": "Fd-3m", "share_of_atoms": 0.25, "formation_energy_eV_per_atom": -0.602, "structure_is_by_analogy": true}, {"formula": "MgPd2Ga", "space_group": "Fm-3m", "share_of_atoms": 0.167, "formation_energy_eV_per_atom": -0.71, "structure_is_from": "the Materials Project"}], "energy_above_that_mixture_meV_per_atom": 10}, "structure": {"cell": {"a": 7.323, "c": 3.153}, "sites": [["Mg", "3f", 0.3823, 0, 0], ["Pd", "1a", 0, 0, 0], ["Pd", "2d", "1/3", "2/3", 0.5], ["Ga", "3g", 0.7131, 0, 0.5]], "relaxed_in": "r²SCAN", "before_relaxation": {"source": "a calculated one from the Alexandria database", "space_group": "P-62m", "cell": {"a": 7.377, "c": 3.2}, "sites": [["Mg", "3f", 0.3834, 0, 0], ["Pd", "1a", 0, 0, 0], ["Pd", "2d", "1/3", "2/3", 0.5], ["Ga", "3g", 0.7151, 0, 0.5]]}}, "notes_on_the_results": {"notes": ["The crystal lies 20 meV per atom above another structure of this formula, one built by analogy with a form of LiPdGa, in space group Pnma. That structure has a formation energy of −0.594 eV per atom and 16.5 Å³ per atom, and is listed with 12 atoms in its primitive cell. On its own mesh of k-points, that structure's gap is zero in r²SCAN.", "The relaxed crystal is itself among the listed phases, one from Alexandria.", "No lower state came from starting with parallel spins."]}, "run_times": {"relaxation_and_ground_state": ["The learned potential PET-MAD, first guess at the structure, which DFT may not use (9 atoms): 17 s on 4 vCPUs (Intel Xeon).", "r²SCAN single point, 5 runs (9 atoms): from 10 s (275 k-points, light settings) to 24 s (784 k-points) on 4 vCPUs (Intel Xeon), summing to 83 s.", "r²SCAN relaxation (9 atoms, 300 k-points, 5 steps): 25 s on 4 vCPUs (Intel Xeon).", "r²SCAN relaxation (9 atoms, 784 k-points, 5 steps): 16 s on 16 vCPUs (Intel Xeon).", "r²SCAN single point with band energies (9 atoms, 351 k-points, bands at 152 k-points): 16 s on 16 vCPUs (Intel Xeon).", "Together these used 17 vCPU-minutes."]}}